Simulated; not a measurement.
{"formula": "YMgSn3", "space_group": "Pbcm", "property": "orbital make-up of the electronic states", "method": {"name": "r²SCAN, with Löwdin's projections of the states", "program": "our DFT code", "known_error": "In our tests on 61 crystals, our DFT code and VASP agreed within 0.05 eV on a centre and 1 point on a share nine times in ten, but another choice of orbitals often changes a share by 10 to 60% of itself, and typically moves a centre by 0.1 eV, or by 0.3 for an early metal's d and 0.7 for a metal's p."}, "notes": ["Our DFT code projects the states on free atoms' orbitals, made orthogonal by Löwdin's method, and our own script averages over energy, so counts and shares are approximate.", "A shell's centre is the mean energy of the middle 80% of its filled states, over all its element's atoms, and its marks are the means around their 10% and 90% points. Its count includes its share of the bonds, so a formally empty shell has one too.", "Energies are from the Fermi level, and states are counted down to −17 eV. A shell may have gaps between its marks, so its centre is a mean and needn't be a level. Weight in a distant band can pull a mark far out, and the centre too.", "Densities of states are of both spins, and are converged to about 5%, except beside narrow peaks and in dips. Those at the Fermi level are averaged over about 0.1 eV, so beside a steep edge they take in its tail.", "The rest of the states lies in shells that aren't named, such as most elements' outer s, or in no orbital, as between the atoms. Most metals' empty p shells aren't projected on, so their neighbours' counts and shares take in part of that weight.", "The d shell of Y is wide enough to take in part of the neighbours' states, so its weight in the filled states and at the Fermi level can be too high.", "These states are calculated without spin–orbit coupling, which would split Sn 5p."], "values": {"filled_shells": {"Y 4d": {"electrons_per_atom": 2.3, "centre_eV": -2.12, "lower_mark_eV": -6.8, "upper_mark_eV": -0.4}, "Sn 5s": {"electrons_per_atom": 1.5, "centre_eV": -7.16, "lower_mark_eV": -9.5, "upper_mark_eV": -3.0}, "Sn 5p": {"electrons_per_atom": 2.9, "centre_eV": -2.54, "lower_mark_eV": -6.5, "upper_mark_eV": -0.6}}, "states_at_the_fermi_level_per_eV_per_atom": 0.45, "mean_states_per_eV_per_atom_in_ranges_from_the_fermi_level": {"−1.5 to 0 eV": 0.55, "−0.3 to 0 eV": 0.47, "0 to 0.3 eV": 0.46, "0 to 1.5 eV": 0.38}, "shares_at_the_fermi_level_percent": {"Sn 5p": 63, "Y 4d": 23, "Sn 5s": 7, "the rest": 8}, "states_at_the_fermi_level_per_eV_per_atom_of_its_element": {"Y 4d": 0.51, "Sn 5s": 0.049, "Sn 5p": 0.47}}, "structure": {"cell": {"a": 13.186, "b": 6.146, "c": 6.273}, "sites": [["Y", "4d", 0.1878, 0.0036, 0.25], ["Mg", "4c", 0.3892, 0.25, 0], ["Sn", "4c", 1.0004, 0.25, 0], ["Sn", "4d", 0.2339, 0.5047, 0.25], ["Sn", "4d", 0.4155, 0.7987, 0.25]], "relaxed_in": "r²SCAN", "starting_structure": "a calculated one from the Alexandria database"}, "ground_state": {"method": "r²SCAN", "program": "our DFT code", "energy_above_hull_meV_per_atom": 74, "magnetic_order": "none"}, "notes_on_the_results": {"notes": ["Within 1.5 eV of the Fermi level the density of states, per eV and atom and averaged over about 0.1 eV, is highest (0.69) at −1.35 eV. Within 1.5 eV of the Fermi level it is lowest (0.27) at +1.00 eV."]}, "run_times": {"this_property": ["Our DFT code, r²SCAN single point with density of states (20 atoms, 108 k-points, 605-point k-mesh for the density of states): 80 s on 16 vCPUs (Intel Xeon)."]}}